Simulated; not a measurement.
{"formula": "BaAu", "space_group": "Pnma", "property": "Bader charges", "method": {"name": "r²SCAN, with Bader's analysis of the density", "program": "our DFT code", "known_error": "In our tests on over 100 crystals, our DFT code's and VASP's mean charges of an element differed by 0.01 e in the median, and by about 0.3 e at most, in perchlorates, where our DFT code's match a calculation with all the electrons."}, "notes": ["A Bader charge is not an oxidation state: in a salt it's usually smaller, and in an alloy it also counts how the atoms share the space.", "Our own script averages the atoms' charges, and gives any maximum of the density on a bond between two like atoms of a non-metal or metalloid to those atoms.", "Electrons between the atoms, as in an electride, count as an atom's unless the density has a maximum there.", "The values leave out spin–orbit coupling."], "values": {"mean_charges_e": {"Ba": 1.2, "Au": -1.2}, "mean_basin_volumes_Å3": {"Ba": 30.0, "Au": 36.9}}, "structure": {"cell": {"a": 8.365, "b": 5.001, "c": 6.403}, "sites": [["Ba", "4c", 0.1857, 0.25, 0.1401], ["Au", "4c", 0.038, 0.25, 0.6378]], "relaxed_in": "r²SCAN", "starting_structure": "a measured one from the Crystallography Open Database"}, "ground_state": {"method": "r²SCAN", "program": "our DFT code", "energy_above_hull_meV_per_atom": 0, "magnetic_order": "none"}, "run_times": {"this_property": ["Our DFT code, r²SCAN single point with Bader charges (8 atoms, 336 k-points): 24 s on 4 vCPUs (AMD EPYC)."]}}